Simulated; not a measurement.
{"formula": "LaAgO2", "space_group": "P6_3/mmc", "property": "surface energy and band edges", "of": {"face": "(1 1 -2 0)", "termination": "LaAgO2, with LaAgO2 at 1.91 Å beneath it as cut"}, "method": {"name": "r²SCAN on a slab, with HSE06 for the band edges that are marked so", "program": "dft", "known_error": "In our tests on ten faces, ionisation energies were on average 0.4 eV off in HSE06 and 0.8 in r²SCAN, and up to 1.1 and 1.7 too low (MgO), and seven faces' affinities 0.3 and 0.4 eV off on average, and up to 0.9 and 1.2; the surface energy is untested."}, "notes": ["The band edges are the crystal's own, and leave out the face's states in the gap.", "The cut breaks 9.8 La–O (2.44 Å) bonds per nm², for the two new faces together.", "The slab is bare and stoichiometric. A learned potential (PET-OMat) chose its cut and starting positions, from which r²SCAN relaxed it, with its middle held. A reconstruction may have been missed.", "The remaining notes are on the crystal's structure and ground state.", "r²SCAN puts Cu's and Ag's filled d levels too high, so such a compound's gap is typically 0.8 to 1.5 eV too narrow, and can close."], "values": {"surface_energy_J_per_m2": 0.78, "ionisation_energy_eV": 4.71, "electron_affinity_eV": 1.4, "ionisation_energy_hse06_eV": 5.23, "electron_affinity_hse06_eV": 0.99, "gap_at_face_eV": 2.82, "filled_surface_states_above_valence_top_eV": 0.49, "tensile_surface_stress_averaged_over_directions_N_per_m": -0.4, "outer_atoms_move_out_from_slab_middle_A": {"Ag": -0.3, "La": -0.15, "O": -0.21}}, "structure": {"cell": {"a": 3.82, "c": 12.306}, "sites": [["Ag", "2c", "1/3", "2/3", 0.25], ["La", "2a", 0, 0, 0], ["O", "4f", "1/3", "2/3", 0.0843]], "relaxed_in": "r²SCAN", "starting_structure": "a calculated one from the Materials Project", "slab": {"atoms": 72, "thickness_A": 17.2, "surface_cell": {"a": 6.62, "b": 12.31, "gamma": 90.0}}}, "ground_state": {"method": "r²SCAN", "program": "dft", "energy_above_hull_meV_per_atom": 23, "magnetic_order": "none"}, "run_times": {"this_property": ["The learned potential PET-OMat, first guess at the structure, which DFT may not use (8 atoms): 7 s on 4 vCPUs (AMD EPYC).", "The learned potential PET-OMat, screening and relaxations of candidate slabs, 3 runs (at most 128 atoms): from 33 s (1 face) to 8.1 min (13 faces) on 16 vCPUs (AMD EPYC), summing to 10 min.", "r²SCAN relaxation in a fixed cell, 6 runs (cell with vacuum): from 28 s (32 atoms, 10 k-points, 5 steps) to 2.5 min (96 atoms, 6 k-points, 4 steps) on 16 vCPUs (Intel Xeon), summing to 7.3 min.", "r²SCAN single point, 6 runs: from 17 s (8 atoms, 96 k-points) to 1.7 min (32 atoms, 12 k-points, cell with vacuum) on 4 vCPUs (Intel Xeon), summing to 3.8 min.", "r²SCAN single point, 6 runs (cell with vacuum): from 19 s (72 atoms, 8 k-points) to 76 s (96 atoms, 6 k-points) on 16 vCPUs, summing to 4.3 min.", "r²SCAN single point with band energies, 3 runs (cell with vacuum): from 62 s (48 atoms, 12 k-points, bands at 21 k-points) to 99 s (72 atoms, 8 k-points, bands at 14 k-points) on 16 vCPUs, summing to 4.3 min.", "r²SCAN single point with band energies, 2 runs (8 atoms, bands at 1 k-point): 8 s (50 k-points) and 9 s (72 k-points) on 4 vCPUs (Intel Xeon).", "HSE06 single point with band energies (8 atoms, 50 k-points, bands at 4 k-points): 7 s on 16 vCPUs (AMD EPYC).", "HSE06 single point, 3 runs (cell with vacuum): from 32 s (32 atoms, 4 k-points) to 2.6 min (64 atoms, 2 k-points) on 16 vCPUs, summing to 4.2 min.", "Together these used 8.4 vCPU-hours.", "These runs were for 3 cuts of its faces together."]}}